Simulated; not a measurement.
{"subject": "ZnSe with Cl on 3.12% of the Se sites (6.9×10²⁰ cm⁻³)", "series": ["Dopants on 3.12% of the Se sites of ZnSe (6.9×10²⁰ cm⁻³)", "Cl on Se in ZnSe"], "host": {"name": "ZnSe", "space_group": "F-43m", "conventional_vectors_ang": {"a": [5.667, 0.0, 0.0], "b": [0.0, 5.667, 0.0], "c": [0.0, 0.0, 5.667]}, "about": "Its lattice was relaxed beforehand in our DFT code, with r²SCAN.", "conduction_edge_at": "Γ", "valence_edge_at": "Γ"}, "cell": {"about": "One neutral dopant in a periodic cell with the undoped lattice, so the dopants form an ordered array, all of them substitutional, with no pairs, clusters or compensating defects. It doesn't show whether so much can be dissolved, or how much of it would be active in a real sample. In particular, one neutral dopant can't form a negative DX centre by taking another's electron.", "formula": "Zn32Se31Cl", "nearest_dopants_apart_ang": 11.3, "vectors_ang": [[11.333, 0.0, 0.0], [0.0, 11.333, 0.0], [0.0, 0.0, 11.333]]}, "structure": {"method": "r²SCAN in VASP 6.6.1 (our patched build), on a k-mesh of 3×3×3, through Γ, with our own optimiser. PBEsol first relaxed 6 starts with no symmetry in a cell of 64 atoms: the dopant on its site, with its neighbours moved out or in, with a bond broken in either of two ways, and shaken. r²SCAN then relaxed the lowest few there, each with the symmetry that it nearly had, and the best once more with no symmetry and a bond stretched. A form with less symmetry is taken only if it's lower by about 0.03 eV. In r²SCAN, a dopant whose valence differs from the replaced atom's began with a moment, and unless one is given lost it, or was lower without it. A hybrid's own relaxation, which wasn't run, might trap a carrier that this leaves free.", "site": "Se site, beside 4 Zn", "point_group": "-43m", "keeps_the_site's_symmetry": true, "dopant's_move_ang": 0.0, "bonds_ang": ["Zn 2.601", "Zn 2.601", "Zn 2.601", "Zn 2.601"], "the_replaced_atom's_bonds_ang": ["Zn 2.454", "Zn 2.454", "Zn 2.454", "Zn 2.454"], "atoms_near_the_dopant_ang": ["Cl 0.000 0.000 0.000", "Zn 1.501 -1.501 1.501", "Zn 1.501 1.501 -1.501", "Zn -1.501 -1.501 -1.501", "Zn -1.501 1.501 1.501", "Se 0.018 2.830 2.830", "Se -0.018 2.830 -2.830", "Se -0.018 -2.830 2.830", "Se 0.018 -2.830 -2.830", "Se 2.830 0.017 2.830", "Se 2.830 -0.018 -2.830", "Se 2.830 2.830 0.018", "Se 2.830 -2.830 -0.018", "Se -2.831 -0.018 2.830", "Se -2.831 0.017 -2.830", "Se -2.831 2.830 -0.018", "Se -2.831 -2.830 0.018"]}, "lattice_strain": {"method": "r²SCAN in VASP 6.6.1 (our patched build): the doped cell's stress, less the undoped cell's and corrected for the plane waves' cutoff and the forces left on its atoms, over the host's stiffness. This is the strain that would free the cell, to first order, averaged over the dopant's orientations. It includes the free carriers' own effect. The bands below are at the undoped lattice, and the gap's further change is the undoped host's under this strain, in r²SCAN.", "known_error": "Against measured lattices, for 17 dopants in Si, Ge, diamond, GaAs, GaSb and two oxides, the median error in the strain over the dopants' density was 0.25 Å³, or 9%, with every sign right, which passed our check. In those oxides, Nb's in SrTiO₃ was 1% too large, and Sn's in In₂O₃ 37% too small. It has no layered host. ", "mean_linear_strain_percent": 0.304, "linear_strain_over_the_dopants'_density_ang3": 4.43, "gap's_further_change_eV": -0.039}, "bands": {"method": "Each method is a self-consistent run in VASP 6.6.1 (our patched build) on the structure above, with a Gaussian smearing of 0.08 eV and no spin–orbit coupling. Our own script unfolds its orbitals by projecting them on the host's Bloch states. A doped cell's band edge is where most of the weight of the host's edge state has gone, so the dopant's own states may lie in the gap beyond it. Where the dopant splits degenerate states, an edge or valley is the mean of those that fold onto one k-point of the cell. Changes are from the same cell with no dopant, and an edge's own shift is against the mean potential at the cores of the host's atoms beyond the dopant's neighbours. A share on an atom is that of the weight within all the atoms' spheres. Carriers count as free where over half of their orbital (or 35%, if that gives a whole number of them) lies on the host's few states nearest the edge, or nearly all on its nearest dozen, and the edge itself holds some. Two filled orbitals that share one such state evenly count as one. The plane waves reach 430 eV, with the PAW files Cl_GW, Se_GW and Zn_GW. The undoped host's Fermi surface for that many carriers comes from fine k-meshes of its primitive cell, in the same method, at 0 K, and gives the rigid bands' values. The unfolded band's shift and slope at 2 pairs of k-points then give the values with the dopant, and those with the same carriers in a uniform background in its place. Those points lie away from the array's Bragg planes, on HSE06's surface for the nearest of 0.5, 1, 2 or 3 carriers in the cell. An ordered array also slows an orbital just by mixing in the host's states that it folds nearby, as a random alloy wouldn't. So the slope is divided by that which the same mixture of up to 14 of the nearest would have in the rigid bands. The Fermi level and the edges keep the array's repulsion between those states, except among nearly level ones, whose mean is taken. The optical mass is ne²/ε₀ωp², with ωp unscreened, so a measured plasma edge lies lower by about √ε∞. It has no enhancement by phonons. None of these functionals has the carriers' dynamical screening, which narrows a real doped crystal's gap, and only the hybrid has part of their exchange. The absorption edge is the lowest vertical transition that the carriers don't block, whether or not it's allowed, with no excitons or band tails. The band that holds no carriers is taken to shift as its edge does. The array folds host states near the conduction edge onto each other, and the dopant's self-consistent potential mixes them. The scattering potential is the root-mean-square matrix element between those that first become nearly level, about 1.38 eV from the edge and 0.55 Å⁻¹ apart, times the cell's volume. Where a second band is nearly level at the same wavevector, the mean includes the element with it too, which may be zero by symmetry. In the Born approximation the rate of scattering between them goes as its square. It isn't a mobility, and says nothing of scattering between other states. It's left out where the dopant mixes them strongly with further levels.", "known_error": "The masses missed our check against measured plasma energies: for 10 pairs of host and dopant, HSE06's median error was 32%, and the meta-GGAs' 19 to 34%. In HSE06, Mo in In₂O₃ got no mass, and counts as a miss. P in Ge was within 1%, Sn in In₂O₃ about 10% too light, C in GaAs 45% too heavy, and Nb in SrTiO₃ 65% too light. Two labs' masses for Al in ZnO themselves differ by a factor of 1.8. The rise of the absorption edge, or of the Fermi level over the valence edge, missed our check: for 10 donors in oxides and GaN, HSE06's was always above the measured one, by a median of 0.24 eV, or 82%, and the meta-GGAs' by 0.23 to 0.29 eV. It had the right order in 39 of the 41 pairs of one lab's samples that differ by over 0.05 eV. The gap's narrowing by carriers missed our check: for Si in β-Ga₂O₃ and Zn in GaAs, HSE06 gave only about 12% of that inferred from measurements, and the meta-GGAs about 5%. In our tests on F in ZnO and Al in Si, a cutoff of 620 eV with finer grids moved the meta-GGAs' change of gap, Fermi level and mass by at most 1%. For Al in 54 atoms of Si, a finer k-mesh moved HSE06's by 3%, 1% and under 1%. The array's shape matters. For 147 dopants in two shapes of cell, scaled to one concentration, r²SCAN's change of gap differed by a median of 0.012 eV (28% of it), and for one in ten by over 0.04 eV, or more than its own size. Between two shapes of cell, for 120 donors and acceptors in r²SCAN, the dopant's effect on the Fermi level differed by a median of 0.006 eV (2% of its depth), and for one in ten by over 0.04 eV (9%). Its effect on the mass differed by under 4% of the mass for nine in ten. ", "HSE06, a screened hybrid": {"k_mesh": "2×2×2, shifted off Γ", "spin": "It was run without spin.", "outcome": "Each dopant gives 1 free electron to the host's conduction band, or 6.9×10²⁰ cm⁻³.", "undoped_gap_eV": 2.381, "gap_change_eV": -0.081, "conduction_edge": {"shift_eV": -0.159, "weight_kept_percent": 98, "on_the_dopant_percent": 1.5}, "valence_edge": {"shift_eV": -0.078, "weight_kept_percent": 97, "on_the_dopant_percent": 0.6}, "free_electrons": {"with_the_dopant": {"fermi_level_above_the_conduction_edge_eV": 1.175, "fermi_level_above_the_valence_edge_eV": 3.475, "absorption_edge's_rise_eV": 1.192, "optical_mass_in_electron_masses": 0.374, "unscreened_plasma_energy_eV": 1.59}, "undoped_in_a_uniform_background": {"gap_change_eV": -0.075, "fermi_level_above_the_conduction_edge_eV": 1.217, "absorption_edge's_rise_eV": 1.24, "optical_mass_in_electron_masses": 0.363, "unscreened_plasma_energy_eV": 1.61}, "undoped_with_rigid_bands": {"fermi_level_above_the_conduction_edge_eV": 1.194, "absorption_edge's_rise_eV": 1.292, "optical_mass_in_electron_masses": 0.369, "unscreened_plasma_energy_eV": 1.6}}, "band_at_the_fermi_surface": {"slope_over_the_undoped_band's": 0.99, "at_each_pair_of_k_points": [0.99, 0.99], "with_only_the_seven_nearest_put_down_to_the_array": 0.98, "with_the_array's_own_slowing": 0.96, "weight_kept_percent": 92, "on_the_dopant_percent": 2.9, "mostly_in_its_shell": "s", "on_the_replaced_atom_when_undoped_percent": 1.8}, "scattering_potential_for_electrons_eV_ang3": 31.0}, "r²SCAN, a meta-GGA": {"k_mesh": "6×6×6, shifted off Γ", "spin": "It was run without spin.", "outcome": "Each dopant gives 1 free electron to the host's conduction band, or 6.9×10²⁰ cm⁻³.", "undoped_gap_eV": 1.851, "gap_change_eV": -0.026, "conduction_edge": {"shift_eV": -0.097, "weight_kept_percent": 98, "on_the_dopant_percent": 1.4}, "valence_edge": {"shift_eV": -0.071, "weight_kept_percent": 97, "on_the_dopant_percent": 0.6}, "free_electrons": {"with_the_dopant": {"fermi_level_above_the_conduction_edge_eV": 1.127, "fermi_level_above_the_valence_edge_eV": 2.952, "absorption_edge's_rise_eV": 1.196, "optical_mass_in_electron_masses": 0.4, "unscreened_plasma_energy_eV": 1.54}, "undoped_in_a_uniform_background": {"gap_change_eV": -0.016, "fermi_level_above_the_conduction_edge_eV": 1.167, "absorption_edge's_rise_eV": 1.246, "optical_mass_in_electron_masses": 0.389, "unscreened_plasma_energy_eV": 1.56}, "undoped_with_rigid_bands": {"fermi_level_above_the_conduction_edge_eV": 1.164, "absorption_edge's_rise_eV": 1.258, "optical_mass_in_electron_masses": 0.389, "unscreened_plasma_energy_eV": 1.56}, "rigid_bands'_change_with_spin_orbit_coupling": {"fermi_level's_depth_eV": 0.002, "optical_mass_percent": 0}}, "band_at_the_fermi_surface": {"slope_over_the_undoped_band's": 0.97, "at_each_pair_of_k_points": [0.98, 0.97], "with_only_the_seven_nearest_put_down_to_the_array": 0.97, "with_the_array's_own_slowing": 0.95, "weight_kept_percent": 92, "on_the_dopant_percent": 2.8, "mostly_in_its_shell": "s", "on_the_replaced_atom_when_undoped_percent": 1.7}, "scattering_potential_for_electrons_eV_ang3": 20.0}, "TASK, a meta-GGA made for band gaps": {"k_mesh": "6×6×6, shifted off Γ", "spin": "It was run without spin.", "outcome": "Each dopant gives 1 free electron to the host's conduction band, or 6.9×10²⁰ cm⁻³.", "undoped_gap_eV": 2.813, "gap_change_eV": -0.042, "conduction_edge": {"shift_eV": -0.12, "weight_kept_percent": 99, "on_the_dopant_percent": 1.4}, "valence_edge": {"shift_eV": -0.077, "weight_kept_percent": 96, "on_the_dopant_percent": 0.5}, "free_electrons": {"with_the_dopant": {"fermi_level_above_the_conduction_edge_eV": 1.006, "fermi_level_above_the_valence_edge_eV": 3.776, "absorption_edge's_rise_eV": 1.061, "optical_mass_in_electron_masses": 0.419, "unscreened_plasma_energy_eV": 1.5}, "undoped_in_a_uniform_background": {"gap_change_eV": -0.043, "fermi_level_above_the_conduction_edge_eV": 1.044, "absorption_edge's_rise_eV": 1.099, "optical_mass_in_electron_masses": 0.408, "unscreened_plasma_energy_eV": 1.52}, "undoped_with_rigid_bands": {"fermi_level_above_the_conduction_edge_eV": 1.035, "absorption_edge's_rise_eV": 1.133, "optical_mass_in_electron_masses": 0.411, "unscreened_plasma_energy_eV": 1.52}}, "band_at_the_fermi_surface": {"slope_over_the_undoped_band's": 0.98, "at_each_pair_of_k_points": [0.98, 0.98], "with_only_the_seven_nearest_put_down_to_the_array": 0.97, "with_the_array's_own_slowing": 0.96, "weight_kept_percent": 93, "on_the_dopant_percent": 2.6, "mostly_in_its_shell": "s", "on_the_replaced_atom_when_undoped_percent": 1.7}, "scattering_potential_for_electrons_eV_ang3": 14.0}, "LAK, a meta-GGA made for gaps and bonding": {"k_mesh": "6×6×6, shifted off Γ", "spin": "It was run without spin.", "outcome": "Each dopant gives 1 free electron to the host's conduction band, or 6.9×10²⁰ cm⁻³.", "undoped_gap_eV": 2.323, "gap_change_eV": -0.038, "conduction_edge": {"shift_eV": -0.107, "weight_kept_percent": 98, "on_the_dopant_percent": 1.6}, "valence_edge": {"shift_eV": -0.069, "weight_kept_percent": 97, "on_the_dopant_percent": 0.5}, "free_electrons": {"with_the_dopant": {"fermi_level_above_the_conduction_edge_eV": 1.023, "fermi_level_above_the_valence_edge_eV": 3.308, "absorption_edge's_rise_eV": 1.079, "optical_mass_in_electron_masses": 0.416, "unscreened_plasma_energy_eV": 1.51}, "undoped_in_a_uniform_background": {"gap_change_eV": -0.006, "fermi_level_above_the_conduction_edge_eV": 1.074, "absorption_edge's_rise_eV": 1.162, "optical_mass_in_electron_masses": 0.399, "unscreened_plasma_energy_eV": 1.54}, "undoped_with_rigid_bands": {"fermi_level_above_the_conduction_edge_eV": 1.073, "absorption_edge's_rise_eV": 1.167, "optical_mass_in_electron_masses": 0.398, "unscreened_plasma_energy_eV": 1.54, "states_at_the_fermi_level_per_eV_cm3": 2.2e+21}}, "band_at_the_fermi_surface": {"slope_over_the_undoped_band's": 0.96, "at_each_pair_of_k_points": [0.96, 0.96], "with_only_the_seven_nearest_put_down_to_the_array": 0.94, "with_the_array's_own_slowing": 0.9, "weight_kept_percent": 85, "on_the_dopant_percent": 3.5, "mostly_in_its_shell": "s", "on_the_replaced_atom_when_undoped_percent": 1.7}, "scattering_potential_for_electrons_eV_ang3": 56.0}}, "run_times": ["PBEsol relaxation of a doped cell in VASP, 6 runs (64 atoms): 412 to 940 s each on 8 vCPUs (AMD EPYC).", "r²SCAN relaxation of a doped cell in VASP, 2 runs (64 atoms): 1,354 to 6,065 s each on 32 vCPUs (Intel Xeon).", "r²SCAN bands of the doped cell in VASP (64 atoms): 693 s on 32 vCPUs (AMD EPYC).", "r²SCAN stress of the doped cell in VASP (64 atoms): 1,879 s on 32 vCPUs (AMD EPYC).", "r²SCAN stress of the undoped cell in VASP (64 atoms): 1,134 s on 32 vCPUs (AMD EPYC).", "r²SCAN bands of the undoped cell in VASP (64 atoms): 1,115 s on 32 vCPUs (AMD EPYC).", "r²SCAN bands of the undoped cell with carriers in a uniform background in VASP (64 atoms): 833 s on 32 vCPUs (AMD EPYC).", "TASK bands of the doped cell in VASP (64 atoms): 1,732 s on 32 vCPUs (Intel Xeon).", "TASK bands of the undoped cell in VASP (64 atoms): 1,300 s on 32 vCPUs (AMD EPYC).", "TASK bands of the undoped cell with carriers in a uniform background in VASP (64 atoms): 726 s on 32 vCPUs (AMD EPYC).", "LAK bands of the doped cell in VASP (64 atoms): 840 s on 32 vCPUs (AMD EPYC).", "LAK bands of the undoped cell in VASP (64 atoms): 1,031 s on 32 vCPUs (AMD EPYC).", "LAK bands of the undoped cell with carriers in a uniform background in VASP (64 atoms): 940 s on 32 vCPUs (AMD EPYC).", "HSE06 bands of the doped cell in VASP (64 atoms): 5,539 s on 32 vCPUs (AMD EPYC).", "HSE06 bands of the undoped cell in VASP (64 atoms): 3,588 s on 32 vCPUs (AMD EPYC).", "HSE06 bands of the undoped cell with carriers in a uniform background in VASP (64 atoms): 3,774 s on 32 vCPUs (Intel Xeon)."]}